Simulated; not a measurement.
{"series": "on several surfaces: first Ta(NMe₂)₅ binds at X–H and loses NMe₂ as HNMe₂; then the grafted group loses NMe₂ as HNMe₂ to another X–H; and in this step the grafted group loses NMe₂ as HNMe₂ to another X–H", "what_changes": "the surface", "about": "These values are gathered from the members' own records, and the series may have further members that aren't given here. A pair of members is compared in the methods that have both. The methods disagree on it if two put it in opposite orders, each by more than any stated margin, and it's otherwise too close to tell if one is within that margin. Signs are counted likewise. A percentage is null where the mean size is within the margin. Agreement between methods doesn't show that they're right.", "quantities": [{"quantity": "the barrier from the lowest earlier minimum on the surface to the saddle, in eV", "methods_and_checks": [{"for": ["amorphous SiO₂ with 4.1 OH per nm²"], "about": "Plane-wave PAW DFT on slabs in VASP 6.6.1, with no zero-point terms. A learned potential proposed the structures, r²SCAN+rVV10 converged them, and any other method is a single point on those. This sort of step missed our check against measurements. Against 4 measured apparent activation energies, of silanes with silica's OH and of water with Al–CH₃, with zero-point terms added, r²SCAN+rVV10 was off by 0.27 eV on average (31% of their mean size), and too low in 2. On the same structures the error was 0.26 eV (30%) in HSE06-D3(BJ), 0.28 eV (33%) in rev-vdW-DF2, 0.48 eV (56%) in RPBE. Of 5 differences over 0.3 eV between those cases, r²SCAN+rVV10 had the right sign in 3, and was off by 0.45 eV (55%) on average. One reference was measured in supercritical CO₂, and one is our slope through two measured rates. No barrier of a metal precursor, or on a nitride, was checked. As a rough test of energies, one molecule's ligand exchanges in r²SCAN+rVV10 released this share of a whole cycle's measured heat, which includes the film's condensation: 72% for Al₂O₃. These checks, and any counts of repeated searches, are from calculations in our DFT code, another code. On our DFT code's structures for 81 cases, VASP's barriers and energies differed from that code's by a mean 0.016 eV in r²SCAN+rVV10 (1.4% of their mean size), by 0.009 eV or less in HSE06-D3(BJ) and RPBE (under 1%), and by 0.031 eV in rev-vdW-DF2 (3%). In the 38 quickest of 64 cases that were repeated whole, r²SCAN+rVV10's values differed by a median 0.013 eV (1%). But three of those searches ended with another path or site, and had values up to fourfold, or 1.5 eV, apart. RPBE has no dispersion term, so can put a state that dispersion binds, as it does a large adsorbed molecule, far too high. The methods' agreement is therefore also counted without it. A value “on a cluster” is a hybrid's on the slab, corrected to the named method on a cluster that is cut from it, and so isn't independent of that hybrid's."}, {"for": ["hydroxylated α-Al₂O₃(0001), with 15.3 bridging OH per nm²"], "about": "Plane-wave PAW DFT on slabs in VASP 6.6.1, with no zero-point terms. A learned potential proposed the structures, r²SCAN+rVV10 converged them, and any other method is a single point on those. This sort of step missed our check against measurements. Against 4 measured apparent activation energies, of silanes with silica's OH and of water with Al–CH₃, with zero-point terms added, r²SCAN+rVV10 was off by 0.27 eV on average (31% of their mean size), and too low in 2. On the same structures the error was 0.26 eV (30%) in HSE06-D3(BJ), 0.28 eV (33%) in rev-vdW-DF2, 0.48 eV (56%) in RPBE. Of 5 differences over 0.3 eV between those cases, r²SCAN+rVV10 had the right sign in 3, and was off by 0.45 eV (55%) on average. One reference was measured in supercritical CO₂, and one is our slope through two measured rates. No barrier of a metal precursor, or on a nitride, was checked. As a rough test of energies, one molecule's ligand exchanges in r²SCAN+rVV10 released this share of a whole cycle's measured heat, which includes the film's condensation: 72% for Al₂O₃. These checks, and any counts of repeated searches, are from calculations in our DFT code, another code. On our DFT code's structures for 81 cases, VASP's barriers and energies differed from that code's by a mean 0.016 eV in r²SCAN+rVV10 (1.4% of their mean size), by 0.009 eV or less in HSE06-D3(BJ) and RPBE (under 1%), and by 0.031 eV in rev-vdW-DF2 (3%). In the 38 quickest of 64 cases that were repeated whole, r²SCAN+rVV10's values differed by a median 0.013 eV (1%). But three of those searches ended with another path or site, and had values up to fourfold, or 1.5 eV, apart. RPBE has no dispersion term, so can put a state that dispersion binds, as it does a large adsorbed molecule, far too high. The methods' agreement is therefore also counted without it."}], "members": [{"member": "amorphous SiO₂ with 4.1 OH per nm²", "note": "Its own record lists a doubt. Its first exchange was kept to paired silanols, and so may be at another site than that exchange's own record has. It lies at whichever site of one amorphous patch its own search chose, so a difference from another member can be that of their sites.", "r²SCAN+rVV10": 0.55, "HSE06-D3(BJ)": 0.65, "rev-vdW-DF2": 0.59, "RPBE": 0.62, "ωB97M-V on a cluster": 0.69}, {"member": "hydroxylated α-Al₂O₃(0001), with 15.3 bridging OH per nm²", "note": "Its own record lists a doubt. Its largest rise ends at a product far above its lowest.", "r²SCAN+rVV10": 0.4, "HSE06-D3(BJ)": 0.43, "rev-vdW-DF2": 0.35, "RPBE": 0.41}], "agreement": {"margin": 0.03, "all methods but RPBE and ωB97M-V on a cluster": {"on_each_member's_sign": {"agree": 2, "disagree": 0}, "on_each_pair's_order": {"agree": 1, "disagree": 0}}, "all methods": {"on_each_member's_sign": {"agree": 2, "disagree": 0}, "on_each_pair's_order": {"agree": 1, "disagree": 0}}, "HSE06-D3(BJ) against r²SCAN+rVV10": {"on_each_member's_sign": {"agree": 2, "disagree": 0}, "on_each_pair's_order": {"agree": 1, "disagree": 0}, "mean_difference": 0.065, "mean_absolute_difference_as_percent_of_the_mean_size": 13.7, "mean_absolute_difference_in_changes_between_members_as_percent_of_their_mean_size": 46.7}, "rev-vdW-DF2 against r²SCAN+rVV10": {"on_each_member's_sign": {"agree": 2, "disagree": 0}, "on_each_pair's_order": {"agree": 1, "disagree": 0}, "mean_difference": -0.005, "mean_absolute_difference_as_percent_of_the_mean_size": 9.5, "mean_absolute_difference_in_changes_between_members_as_percent_of_their_mean_size": 60.0}, "RPBE against r²SCAN+rVV10": {"on_each_member's_sign": {"agree": 2, "disagree": 0}, "on_each_pair's_order": {"agree": 1, "disagree": 0}, "mean_difference": 0.04, "mean_absolute_difference_as_percent_of_the_mean_size": 8.4, "mean_absolute_difference_in_changes_between_members_as_percent_of_their_mean_size": 40.0}}}, {"quantity": "the largest rise on the whole way from the reactants to the products, any desorption included, in eV", "methods_and_checks": [{"for": ["amorphous SiO₂ with 4.1 OH per nm²"], "about": "Plane-wave PAW DFT on slabs in VASP 6.6.1, with no zero-point terms. A learned potential proposed the structures, r²SCAN+rVV10 converged them, and any other method is a single point on those. This sort of step missed our check against measurements. Against 4 measured apparent activation energies, of silanes with silica's OH and of water with Al–CH₃, with zero-point terms added, r²SCAN+rVV10 was off by 0.27 eV on average (31% of their mean size), and too low in 2. On the same structures the error was 0.26 eV (30%) in HSE06-D3(BJ), 0.28 eV (33%) in rev-vdW-DF2, 0.48 eV (56%) in RPBE. Of 5 differences over 0.3 eV between those cases, r²SCAN+rVV10 had the right sign in 3, and was off by 0.45 eV (55%) on average. One reference was measured in supercritical CO₂, and one is our slope through two measured rates. No barrier of a metal precursor, or on a nitride, was checked. As a rough test of energies, one molecule's ligand exchanges in r²SCAN+rVV10 released this share of a whole cycle's measured heat, which includes the film's condensation: 72% for Al₂O₃. These checks, and any counts of repeated searches, are from calculations in our DFT code, another code. On our DFT code's structures for 81 cases, VASP's barriers and energies differed from that code's by a mean 0.016 eV in r²SCAN+rVV10 (1.4% of their mean size), by 0.009 eV or less in HSE06-D3(BJ) and RPBE (under 1%), and by 0.031 eV in rev-vdW-DF2 (3%). In the 38 quickest of 64 cases that were repeated whole, r²SCAN+rVV10's values differed by a median 0.013 eV (1%). But three of those searches ended with another path or site, and had values up to fourfold, or 1.5 eV, apart. RPBE has no dispersion term, so can put a state that dispersion binds, as it does a large adsorbed molecule, far too high. The methods' agreement is therefore also counted without it. A value “on a cluster” is a hybrid's on the slab, corrected to the named method on a cluster that is cut from it, and so isn't independent of that hybrid's."}, {"for": ["hydroxylated α-Al₂O₃(0001), with 15.3 bridging OH per nm²"], "about": "Plane-wave PAW DFT on slabs in VASP 6.6.1, with no zero-point terms. A learned potential proposed the structures, r²SCAN+rVV10 converged them, and any other method is a single point on those. This sort of step missed our check against measurements. Against 4 measured apparent activation energies, of silanes with silica's OH and of water with Al–CH₃, with zero-point terms added, r²SCAN+rVV10 was off by 0.27 eV on average (31% of their mean size), and too low in 2. On the same structures the error was 0.26 eV (30%) in HSE06-D3(BJ), 0.28 eV (33%) in rev-vdW-DF2, 0.48 eV (56%) in RPBE. Of 5 differences over 0.3 eV between those cases, r²SCAN+rVV10 had the right sign in 3, and was off by 0.45 eV (55%) on average. One reference was measured in supercritical CO₂, and one is our slope through two measured rates. No barrier of a metal precursor, or on a nitride, was checked. As a rough test of energies, one molecule's ligand exchanges in r²SCAN+rVV10 released this share of a whole cycle's measured heat, which includes the film's condensation: 72% for Al₂O₃. These checks, and any counts of repeated searches, are from calculations in our DFT code, another code. On our DFT code's structures for 81 cases, VASP's barriers and energies differed from that code's by a mean 0.016 eV in r²SCAN+rVV10 (1.4% of their mean size), by 0.009 eV or less in HSE06-D3(BJ) and RPBE (under 1%), and by 0.031 eV in rev-vdW-DF2 (3%). In the 38 quickest of 64 cases that were repeated whole, r²SCAN+rVV10's values differed by a median 0.013 eV (1%). But three of those searches ended with another path or site, and had values up to fourfold, or 1.5 eV, apart. RPBE has no dispersion term, so can put a state that dispersion binds, as it does a large adsorbed molecule, far too high. The methods' agreement is therefore also counted without it."}], "members": [{"member": "amorphous SiO₂ with 4.1 OH per nm²", "note": "Its own record lists a doubt. Its first exchange was kept to paired silanols, and so may be at another site than that exchange's own record has. It lies at whichever site of one amorphous patch its own search chose, so a difference from another member can be that of their sites.", "r²SCAN+rVV10": 0.83, "HSE06-D3(BJ)": 0.69, "rev-vdW-DF2": 0.73, "RPBE": 0.62, "ωB97M-V on a cluster": 0.78}, {"member": "hydroxylated α-Al₂O₃(0001), with 15.3 bridging OH per nm²", "note": "Its own record lists a doubt. Its largest rise ends at a product far above its lowest.", "r²SCAN+rVV10": 2.08, "HSE06-D3(BJ)": 1.94, "rev-vdW-DF2": 1.88, "RPBE": 0.56}], "agreement": {"margin": 0.03, "all methods but RPBE and ωB97M-V on a cluster": {"on_each_member's_sign": {"agree": 2, "disagree": 0}, "on_each_pair's_order": {"agree": 1, "disagree": 0}}, "all methods": {"on_each_member's_sign": {"agree": 2, "disagree": 0}, "on_each_pair's_order": {"agree": 0, "disagree": 1}}, "HSE06-D3(BJ) against r²SCAN+rVV10": {"on_each_member's_sign": {"agree": 2, "disagree": 0}, "on_each_pair's_order": {"agree": 1, "disagree": 0}, "mean_difference": -0.14, "mean_absolute_difference_as_percent_of_the_mean_size": 9.6, "mean_absolute_difference_in_changes_between_members_as_percent_of_their_mean_size": 0.0}, "rev-vdW-DF2 against r²SCAN+rVV10": {"on_each_member's_sign": {"agree": 2, "disagree": 0}, "on_each_pair's_order": {"agree": 1, "disagree": 0}, "mean_difference": -0.15, "mean_absolute_difference_as_percent_of_the_mean_size": 10.3, "mean_absolute_difference_in_changes_between_members_as_percent_of_their_mean_size": 8.0}, "RPBE against r²SCAN+rVV10": {"on_each_member's_sign": {"agree": 2, "disagree": 0}, "on_each_pair's_order": {"agree": 0, "disagree": 1}, "mean_difference": -0.865, "mean_absolute_difference_as_percent_of_the_mean_size": 59.5, "mean_absolute_difference_in_changes_between_members_as_percent_of_their_mean_size": 104.8}}}, {"quantity": "the reaction energy, in eV", "methods_and_checks": [{"for": ["amorphous SiO₂ with 4.1 OH per nm²"], "about": "Plane-wave PAW DFT on slabs in VASP 6.6.1, with no zero-point terms. A learned potential proposed the structures, r²SCAN+rVV10 converged them, and any other method is a single point on those. This sort of step missed our check against measurements. Against 4 measured apparent activation energies, of silanes with silica's OH and of water with Al–CH₃, with zero-point terms added, r²SCAN+rVV10 was off by 0.27 eV on average (31% of their mean size), and too low in 2. On the same structures the error was 0.26 eV (30%) in HSE06-D3(BJ), 0.28 eV (33%) in rev-vdW-DF2, 0.48 eV (56%) in RPBE. Of 5 differences over 0.3 eV between those cases, r²SCAN+rVV10 had the right sign in 3, and was off by 0.45 eV (55%) on average. One reference was measured in supercritical CO₂, and one is our slope through two measured rates. No barrier of a metal precursor, or on a nitride, was checked. As a rough test of energies, one molecule's ligand exchanges in r²SCAN+rVV10 released this share of a whole cycle's measured heat, which includes the film's condensation: 72% for Al₂O₃. These checks, and any counts of repeated searches, are from calculations in our DFT code, another code. On our DFT code's structures for 81 cases, VASP's barriers and energies differed from that code's by a mean 0.016 eV in r²SCAN+rVV10 (1.4% of their mean size), by 0.009 eV or less in HSE06-D3(BJ) and RPBE (under 1%), and by 0.031 eV in rev-vdW-DF2 (3%). In the 38 quickest of 64 cases that were repeated whole, r²SCAN+rVV10's values differed by a median 0.013 eV (1%). But three of those searches ended with another path or site, and had values up to fourfold, or 1.5 eV, apart. RPBE has no dispersion term, so can put a state that dispersion binds, as it does a large adsorbed molecule, far too high. The methods' agreement is therefore also counted without it. A value “on a cluster” is a hybrid's on the slab, corrected to the named method on a cluster that is cut from it, and so isn't independent of that hybrid's."}, {"for": ["hydroxylated α-Al₂O₃(0001), with 15.3 bridging OH per nm²"], "about": "Plane-wave PAW DFT on slabs in VASP 6.6.1, with no zero-point terms. A learned potential proposed the structures, r²SCAN+rVV10 converged them, and any other method is a single point on those. This sort of step missed our check against measurements. Against 4 measured apparent activation energies, of silanes with silica's OH and of water with Al–CH₃, with zero-point terms added, r²SCAN+rVV10 was off by 0.27 eV on average (31% of their mean size), and too low in 2. On the same structures the error was 0.26 eV (30%) in HSE06-D3(BJ), 0.28 eV (33%) in rev-vdW-DF2, 0.48 eV (56%) in RPBE. Of 5 differences over 0.3 eV between those cases, r²SCAN+rVV10 had the right sign in 3, and was off by 0.45 eV (55%) on average. One reference was measured in supercritical CO₂, and one is our slope through two measured rates. No barrier of a metal precursor, or on a nitride, was checked. As a rough test of energies, one molecule's ligand exchanges in r²SCAN+rVV10 released this share of a whole cycle's measured heat, which includes the film's condensation: 72% for Al₂O₃. These checks, and any counts of repeated searches, are from calculations in our DFT code, another code. On our DFT code's structures for 81 cases, VASP's barriers and energies differed from that code's by a mean 0.016 eV in r²SCAN+rVV10 (1.4% of their mean size), by 0.009 eV or less in HSE06-D3(BJ) and RPBE (under 1%), and by 0.031 eV in rev-vdW-DF2 (3%). In the 38 quickest of 64 cases that were repeated whole, r²SCAN+rVV10's values differed by a median 0.013 eV (1%). But three of those searches ended with another path or site, and had values up to fourfold, or 1.5 eV, apart. RPBE has no dispersion term, so can put a state that dispersion binds, as it does a large adsorbed molecule, far too high. The methods' agreement is therefore also counted without it."}], "members": [{"member": "amorphous SiO₂ with 4.1 OH per nm²", "note": "Its own record lists a doubt. Its first exchange was kept to paired silanols, and so may be at another site than that exchange's own record has. It lies at whichever site of one amorphous patch its own search chose, so a difference from another member can be that of their sites.", "r²SCAN+rVV10": 0.58, "HSE06-D3(BJ)": 0.53, "rev-vdW-DF2": 0.53, "RPBE": -0.66, "ωB97M-V on a cluster": 0.54}, {"member": "hydroxylated α-Al₂O₃(0001), with 15.3 bridging OH per nm²", "note": "Its own record lists a doubt. Its largest rise ends at a product far above its lowest.", "r²SCAN+rVV10": -0.11, "HSE06-D3(BJ)": -0.22, "rev-vdW-DF2": -0.18, "RPBE": -1.27}], "agreement": {"margin": 0.03, "all methods but RPBE and ωB97M-V on a cluster": {"on_each_member's_sign": {"agree": 2, "disagree": 0}, "on_each_pair's_order": {"agree": 1, "disagree": 0}}, "all methods": {"on_each_member's_sign": {"agree": 1, "disagree": 1}, "on_each_pair's_order": {"agree": 1, "disagree": 0}}, "HSE06-D3(BJ) against r²SCAN+rVV10": {"on_each_member's_sign": {"agree": 2, "disagree": 0}, "on_each_pair's_order": {"agree": 1, "disagree": 0}, "mean_difference": -0.08, "mean_absolute_difference_as_percent_of_the_mean_size": 23.2, "mean_absolute_difference_in_changes_between_members_as_percent_of_their_mean_size": 8.7}, "rev-vdW-DF2 against r²SCAN+rVV10": {"on_each_member's_sign": {"agree": 2, "disagree": 0}, "on_each_pair's_order": {"agree": 1, "disagree": 0}, "mean_difference": -0.06, "mean_absolute_difference_as_percent_of_the_mean_size": 17.4, "mean_absolute_difference_in_changes_between_members_as_percent_of_their_mean_size": 2.9}, "RPBE against r²SCAN+rVV10": {"on_each_member's_sign": {"agree": 1, "disagree": 1}, "on_each_pair's_order": {"agree": 1, "disagree": 0}, "mean_difference": -1.2, "mean_absolute_difference_as_percent_of_the_mean_size": 347.8, "mean_absolute_difference_in_changes_between_members_as_percent_of_their_mean_size": 11.6}}}]}